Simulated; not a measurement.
{"formula": "La2Hf2O7", "space_group": "Fd-3m", "property": "point defect", "of": {"defect": "interstitial O"}, "method": {"name": "HSE06 supercell at one k-point, with the atoms held where r²SCAN left them after a search in PBEsol, and corrected for its size", "program": "VASP 6.6.1, with our DFT code for the band gap and the permittivities, and pydefect 0.10.1 for the correction", "known_error": "This sort of defect wasn't checked systematically, but donors' levels deeper than 0.1 eV were 0.3 eV from measured ones on average, and anion vacancies' 0.5 eV."}, "notes": ["Each charge's spin was chosen in PBEsol, at a k-point that splits degenerate levels, so a higher one may be the true one. Only its likeliest places were calculated, so a lower one may have been missed. Only the nearest neighbours are listed, so longer bonds may be left out.", "The remaining notes are on the crystal's structure and ground state.", "The gap in r²SCAN is typically 20 to 30% too narrow, by our tests."], "caution": "Some of these results are doubtful; see the notes after them.", "values": {"host_band_gap_eV": 5.98, "stable_charges": [1, 0, -2], "transition_levels": [{"charges": "+1/0", "above_valence_band_eV": 0.94, "below_conduction_band_eV": 5.04}, {"charges": "0/-2", "above_valence_band_eV": 1.59, "below_conduction_band_eV": 4.39}]}, "structure": {"origin_choice": 2, "cell": {"a": 10.773}, "sites": [["La", "16c", 0, 0, 0], ["Hf", "16d", 0.5, 0.5, 0.5], ["O", "8a", 0.125, 0.125, 0.125], ["O", "48f", 0.42, 0.125, 0.125]], "relaxed_in": "r²SCAN", "starting_structure": "a calculated one from the Materials Project"}, "ground_state": {"method": "r²SCAN", "program": "our DFT code", "energy_above_hull_meV_per_atom": 0, "magnetic_order": "none"}, "notes_on_the_results": {"notes": ["Charges from +2 to −2 were calculated, in a supercell of 88 atoms whose images lie 10.8 Å apart. There, at one mean-value k-point, away from Γ, VASP relaxed 18 defect structures with PBEsol, and then, with r²SCAN, the best at each charge that the defect held. A relaxation stops, often at its first step in the second functional, once it is predicted to gain under 4 meV more in the first or 8 meV in the second, and that gain is counted. One that runs out of steps may have up to 50 meV left. The size correction (after Kumagai and Oba) uses a static permittivity of 27.", "VASP then ran HSE06 on five of the defect's structures and on the perfect cell, with the atoms held. Those are the states that were stable in r²SCAN or might become so, and the hybrid hasn't tested any other charge. The valence-band top is the perfect cell's highest level, moved by r²SCAN's step from its k-point to the true top, and the gap of 6.0 eV is HSE06's by our DFT code. These values leave out spin–orbit coupling, which narrows the ground state's gap by 0.06 eV.", "As the Fermi level rises through the gap, the defect's charge goes from +1 to 0, then −2. (+1/0) lies 0.94 eV above the valence-band top and 5.04 eV below the conduction-band bottom. (0/−2) lies 1.59 eV above the valence-band top and 4.39 eV below the conduction-band bottom. It takes more than one electron at once (negative U), and there the charge −1 lies 0.63 eV higher.", "Counting from the valence-band top, the study from r²SCAN's energies, in the same gap, has (+1/0) at 1.01 eV; (0/−2) at 1.50 eV.", "At a charge of −2, it has 4 Hf at 2.16 Å and 6 O at 2.48 Å. At a charge of 0, it has 1 O at 1.48 Å. At a charge of +1, with one unpaired electron and 82% of the atoms' spin on two O, it has 1 O at 1.36 Å.", "At a charge of +1, HSE06 leaves a force of 1.8 eV/Å, net of any in the perfect cell, on an atom, so that state might gain up to some tenths of an eV by relaxing.", "Much of the conduction-band bottom lies on La, whose 4f levels r²SCAN misplaces, so the defect's levels are less sure than usual.", "HSE06 often makes so wide a gap too narrow, by a few tenths of an eV or, in the widest, by over 2 eV, so levels may lie further from one edge or both than is given, and one just inside the true gap may be missed.", "The remaining notes are on the crystal's structure and ground state.", "Learned potentials relaxed some other structures of this formula and put them higher, and DFT didn't calculate them, so one may still be lower."]}, "run_times": {"this_property": ["Our DFT code, HSE06 single point with band energies (22 atoms, 16 k-points, bands at 1 k-point): 55 s on 16 vCPUs (AMD EPYC).", "Our DFT code, r²SCAN single point with band energies (22 atoms, 4×4×4 k-mesh, bands at 4 k-points): 9 s on 4 vCPUs (AMD EPYC).", "Our DFT code, r²SCAN DFPT Γ-point phonons, permittivity and Born charges with their ground state (22 atoms, 3×3×3 k-mesh, further k-points of its own for the field's response): 45 s on 16 vCPUs (AMD EPYC).", "pydefect, finite-size charge corrections, 25 runs: 2 to 6 s each on 4 vCPUs, summing to 72 s.", "Its runs, timed or not, include those on the perfect crystal, and the semilocal search for the defect's structures."]}}